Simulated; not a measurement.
{"formula": "CaV4O8", "space_group": "Cm", "property": "spontaneous polarisation and its reversal", "method": {"name": "r²SCAN+U (U = 1 eV on V), with a search for a non-polar structure from which the Berry phase could be followed, at 0 K", "program": "The DFT code, with our own scripts for that search", "known_error": "The search can miss a real ferroelectric, as in our tests it did NaNO₂, which reverses by turning its groups."}, "notes": ["The remaining notes are on the crystal's structure and ground state.", "In our tests on oxides, the gap in r²SCAN with a U missed measured ones by 0.5 eV on average, and was about as often too wide as too narrow.", "r²SCAN+U can choose the wrong magnetic order, or give one to a crystal that really has none."], "caution": "The crystal's structure or ground state is in some doubt; see the notes after the results.", "values": {"spontaneous_polarisation_μC_per_cm2": null, "switching_barrier_upper_bound_meV_per_atom": null, "polar_well_depth_upper_bound_meV_per_atom": null, "ideal_switching_field_upper_bound_MV_per_cm": null}, "structure": {"cell": {"a": 13.372, "b": 3.05, "c": 9.627, "beta": 132.2}, "sites": [["Ca", "2a", 0, 0, 0], ["V", "2a", 0.0711, 0, 0.7315], ["V", "2a", 0.2614, 0, 0.4063], ["V", "2a", 0.576, 0, 0.421], ["V", "2a", 0.7708, 0, 0.0886], ["O", "2a", 0.2099, 0, 0.5372], ["O", "2a", 0.2714, 0, 0.9575], ["O", "2a", 0.2433, 0, 0.1955], ["O", "2a", 0.5843, 0, 0.6204], ["O", "2a", 0.5657, 0, 0.8818], ["O", "2a", 0.6105, 0, 0.247], ["O", "2a", 0.8758, 0, 0.529], ["O", "2a", 0.9507, 0, 0.282]], "relaxed_in": "r²SCAN+U (U = 1 eV on V)", "starting_structure": "a calculated one from the Materials Project"}, "ground_state": {"method": "r²SCAN+U", "program": "dft", "energy_above_hull_meV_per_atom": 99, "magnetic_order": "antiferromagnetic", "kind_of_order_is_decided_in_this_method": false}, "notes_on_the_results": {"notes": ["No polarisation is given. It would be the change from a non-polar structure that lies halfway between the crystal and a copy with its whole polarisation reversed. No such structure was found in the crystal's own cell that the atoms could reach by moving directly, without colliding. A non-polar structure that leads to no such copy may still lie nearby. Each atom is taken straight to a nearby place of its kind in the reversed copy, so routes on which a group turns far, and most on which layers slide, aren't tried. Nor are those in which spins turn over, or electrons hop between atoms.", "The remaining notes are on the crystal's structure and ground state.", "The crystal's relaxation moved far from the starting structure."]}}